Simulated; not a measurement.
{"formula": "K2Zr7Cl18", "space_group": "P-1", "property": "effective masses", "method": {"name": "r²SCAN+rVV10 without spin–orbit coupling or phonons, as the bare bands' conductivity masses, averaged over each edge's carriers at 300 K", "program": "The DFT code and BoltzTraP2 26.3.1"}, "notes": ["A carrier's mass is the harmonic mean over directions.", "The distance to the next band is the least at one k-point, among the states within 0.1 eV of the edge.", "The moments are held in their order, which a real crystal may have lost at 300 K. Another order, even of nearly the same energy, can halve or double a heavy mass.", "Values are capped at 50 mₑ. A heavier mass is only rough, and the interpolation's noise can make it far too light.", "Coordinates of k are in the reciprocal axes of the conventional cell.", "The remaining notes are on the crystal's structure and ground state.", "r²SCAN+rVV10 can choose the wrong magnetic order, or give one to a crystal that really has none."], "caution": "Some of these results are doubtful; see the notes after them.", "values": {"electron_mass_mₑ": 4.8, "electron_masses_by_direction_mₑ": {"at 13° from the normal to the bc plane": 2.4, "at 21° from [01−1]": 6.7, "at 14° from [011]": 16}, "electron_density_of_states_mass_mₑ": 4.5, "effective_density_of_conduction_states_at_300_K_per_cm3": 2.4e+20, "conduction_bottom_at": "zone-boundary point k = (0.5, 0, −0.5)", "distance_to_the_next_conduction_band_of_its_spin_eV": 0.07, "hole_mass_mₑ": "over 50", "hole_masses_by_direction_mₑ": {"at 17° from c": 44, "at 25° from a": "over 50", "at 17° from the normal to the ac plane": "over 50"}, "hole_density_of_states_mass_mₑ": 17, "effective_density_of_valence_states_at_300_K_per_cm3": 1.8e+21, "valence_top_at": "zone-boundary point k = (0.5, 0, 0)", "distance_to_the_next_valence_band_of_its_spin_eV": 0.0}, "structure": {"cell": {"a": 9.363, "b": 9.396, "c": 10.128, "alpha": 91.31, "beta": 116.55, "gamma": 119.28}, "sites": [["K", "2i", 0.4401, 0.7137, 0.1676], ["Zr", "1a", 0, 0, 0], ["Zr", "2i", 0.0518, 0.3274, 0.6518], ["Zr", "2i", 0.0592, 0.4101, 0.3616], ["Zr", "2i", 0.3251, 0.7221, 0.6538], ["Cl", "2i", 0.0118, 0.5719, 0.1601], ["Cl", "2i", 0.1292, 0.1345, 0.8363], ["Cl", "2i", 0.1429, 0.2131, 0.5002], ["Cl", "2i", 0.1482, 0.2887, 0.1667], ["Cl", "2i", 0.28, 0.8501, 0.842], ["Cl", "2i", 0.2959, 0.9367, 0.5102], ["Cl", "2i", 0.2982, 0.009, 0.167], ["Cl", "2i", 0.4159, 0.5573, 0.8401], ["Cl", "2i", 0.4205, 0.6343, 0.4887]], "relaxed_in": "r²SCAN+rVV10", "starting_structure": "a calculated one from the Materials Project"}, "ground_state": {"method": "r²SCAN+rVV10", "program": "dft", "energy_above_hull_meV_per_atom": 34, "magnetic_order": "antiferromagnetic"}, "notes_on_the_results": {"notes": ["Holes, whose edge lies at the zone-boundary point k = (0.5, 0, 0): 44.5 mₑ at 17° from c, 65 at 25° from a and 74 at 17° from the normal to the ac plane, with a harmonic mean of 58. Their density-of-states mass, with all bands and valleys, is 17.1 mₑ. At the edge's own wavevector, the next band of its spin lies 0.08 eV lower. Among the states within 0.1 eV of the edge, that vertical distance falls to zero.", "HSE06 puts the valence top at zone-boundary point k = (0.5, −0.5, 0), so the holes' masses may differ from these.", "The remaining notes are on the crystal's structure and ground state.", "The crystal's relaxation began in space group R-3 with 27 atoms in the primitive cell, and didn't keep that symmetry.", "Against the structure on which the magnetic orders were first compared, the lowest one's relaxation strains the crystal by up to 1.5% and shifts atoms by up to 0.19 Å.", "Where a spin is spread over several atoms, as here, the gap in r²SCAN+rVV10 was typically about half of HSE06's in our tests."], "on_the_method": {"known_error": "We have no test on magnets or on bands as narrow as its electrons' and holes', whose masses depend strongly on the functional, and whose real carriers often hop as small polarons."}}, "run_times": {"this_property": ["r²SCAN+rVV10 single point with band energies, 4 runs (27 atoms, 4×4×4 k-mesh, spin-polarised): from 2.1 min (bands at 51 k-points) to 10 min (bands at 320 k-points) on 16 vCPUs, summing to 22 min.", "BoltzTraP2, band interpolation and Boltzmann transport (27 atoms, 20 bands, 307 irreducible k-points): 6 s on 4 vCPUs (AMD EPYC).", "Together these used 5.7 vCPU-hours."]}}